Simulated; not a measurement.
{"formula": "La2Cu4AgSn3", "space_group": "P-4m2", "property": "Mössbauer parameters", "of": {"nucleus": "119Sn"}, "method": {"name": "r²SCAN", "program": "dft", "known_error": "In our tests its isomer shifts missed 27 measured ones by 0.12 mm/s on average, and its splittings were typically a quarter off, and too large for tin(II)."}, "notes": ["The parameters are for atoms at rest. Velocities are for the γ ray of 23.87 keV. The splitting has the sign of eQVzz, for the excited level's tabulated quadrupole moment Q of −132 mb (Stone, IAEA, INDC(NDS)-0833, 2021). A site's number counts its element's sites in the structure's order.", "The isomer shift is against CaSnO₃ or SnO₂, from the density at the nucleus by a straight line that is fitted to the measured shifts of 27 sites. How well it ranks similar crystals hasn't been tested.", "Spin–orbit coupling is left out, which can move the gradients at and beside Sn. In our tests it moved some heavy elements' by next to nothing, and Bi's in Bi₂Se₃ by over half."], "structure": {"cell": {"a": 4.499, "c": 10.364}, "sites": [["La", "2g", 0, 0.5, 0.241], ["Cu", "1a", 0, 0, 0], ["Cu", "1b", 0.5, 0.5, 0], ["Cu", "2g", 0, 0.5, 0.6255], ["Ag", "1c", 0.5, 0.5, 0.5], ["Sn", "1d", 0, 0, 0.5], ["Sn", "2g", 0, 0.5, 0.87]], "relaxed_in": "r²SCAN", "starting_structure": "a calculated one from the Alexandria database"}, "values": {"sites": {"Sn1": {"isomer_shift_mm_per_s": 1.74, "quadrupole_splitting_mm_per_s": 0.74, "Vzz_1e21_V_per_m2": -8.88, "asymmetry": 0, "Vzz_axis": "along c"}, "Sn2": {"isomer_shift_mm_per_s": 1.71, "quadrupole_splitting_mm_per_s": -0.26, "Vzz_1e21_V_per_m2": 3.11, "asymmetry": 0.21, "Vzz_axis": "along c (towards a neighbouring Cu)"}}, "mean_isomer_shift_mm_per_s": 1.72}, "ground_state": {"method": "r²SCAN", "program": "dft", "energy_above_hull_meV_per_atom": 25, "magnetic_order": "none"}, "notes_on_the_results": {"notes": ["By Löwdin's projections, Sn1's valence shell holds 1.48 s and 3.37 p electrons, of which the p orbital along the axis of Vzz holds 1.14 electrons, and the two across it 1.12 each on average; Sn2's valence shell holds 1.44 s and 3.33 p electrons, of which the p orbital along the axis of Vzz holds 1.10 electrons, and the two across it 1.12 each on average. These counts move charge from anions to cations, so they compare only between sites with like neighbours, and to about 0.03 electron. In our tests an imbalance of under 0.2 electron followed the gradient poorly. In a few test crystals an s electron was worth about +3.6 mm/s of shift, and a p electron −0.4."]}, "run_times": {"this_property": ["r²SCAN single point with electric field gradients (10 atoms, 1,960 k-points): 42 s on 16 vCPUs (AMD EPYC).", "r²SCAN single point with electric field gradients (10 atoms, 864 k-points): 66 s on 4 vCPUs (AMD EPYC).", "r²SCAN single point (10 atoms, 432 k-points): 50 s on 4 vCPUs (AMD EPYC).", "Together these used 19 vCPU-minutes."]}}